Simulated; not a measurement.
{"formula": "Tl3MnCr3Se8", "space_group": "R-3m", "property": "plasma frequency and Fermi velocity", "method": {"name": "r²SCAN", "program": "The DFT code and BoltzTraP2 26.3.1", "known_error": "In our tests on 28 metals, its plasma frequencies missed the measured ones by 13% in the median and were mostly too high, most of all in the magnets Fe and FeSn, at 1.7 and 2.6 times the measured."}, "notes": ["BoltzTraP2 interpolated the bands from 72 irreducible k-points. The sums over the Fermi surface are at 300 K, without spin–orbit coupling. The plasma frequency is Drude's, unscreened. All electrons are taken to have one mean free path λ, which isn't calculated. Correlations that make electrons heavier are left out.", "These are the figures of the magnetic order that is given, and can change much with that order.", "The remaining notes are on the crystal's structure and ground state.", "Without a U, r²SCAN can turn an insulating sulfide or selenide with moments into a metal, as r²SCAN did GaV₄S₈ in our tests, though most such metals had no gap in HSE06 either.", "r²SCAN can give a metal moments that are too large, or that the real one lacks, and can choose the wrong order."], "structure": {"cell": {"a": 7.481, "c": 22.79}, "sites": [["Tl", "9d", 0.5, 0, 0.5], ["Mn", "3a", 0, 0, 0], ["Cr", "9e", 0.5, 0, 0], ["Se", "6c", 0, 0, 0.2737], ["Se", "18h", 0.1668, 0.8332, 0.0595]], "relaxed_in": "r²SCAN", "starting_structure": "a calculated one from the Alexandria database"}, "values": {"plasma_frequency_eV": 1.41, "rms_fermi_velocity_1e5_m_per_s": 3.66, "resistivity_times_mean_free_path_1e-16_ohm_m2": 94.2, "lowest_plasma_frequency_eV": 1.39, "highest_plasma_frequency_eV": 1.45, "resistivity_times_mean_free_path_along_best_axis_1e-16_ohm_m2": 93.7, "resistivity_times_mean_free_path_along_worst_axis_1e-16_ohm_m2": 94.5, "spin_polarisation_of_current_percent": 51}, "ground_state": {"method": "r²SCAN", "program": "dft", "energy_above_hull_meV_per_atom": 4, "magnetic_order": "ferromagnetic"}, "notes_on_the_results": {"notes": ["The plasma frequency is 1.39 eV in the ab plane and 1.45 along c, with a root mean square of 1.41.", "The resistivity times λ is 94.5 × 10⁻¹⁶ Ω m² in the ab plane and 93.7 along c, with a harmonic mean of 94.2.", "The mean plasma frequency is 1.23 eV for the majority spin and 0.70 eV for the minority spin, which add in squares. In these sums the two spins have 0.12 and 0.02 states per eV and atom, with root-mean-square velocities of 3.45 and 4.66 × 10⁵ m/s. With one relaxation time, the current's spin polarisation is 51%, in favour of the majority spin."]}, "run_times": {"this_property": ["r²SCAN single point with band energies, 3 runs (15 atoms, 400 k-points, spin-polarised): from 51 s (bands at 28 k-points) to 2.9 min (bands at 320 k-points) on 16 vCPUs (Intel Xeon), summing to 4.9 min.", "BoltzTraP2, band interpolation and Boltzmann transport, 2 runs (15 atoms, 9 bands): 2 s (28 irreducible k-points) and 2 s (72 irreducible k-points) on 4 vCPUs (AMD EPYC).", "Together these used 79 vCPU-minutes."]}}